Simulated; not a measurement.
{"material": "amorphous Al₇₆Zr₂₄ oxynitride with 40% N", "nominal_atomic_percent": {"Al": 32.34, "N": 22.98, "O": 34.47, "Zr": 10.21}, "how_its_cells_were_made": "The learned potential PET-MAD-S 1.6 cooled 6 melts of about 101 atoms (starting temperature 3700 to 4200 K) at 80 to 93 K/ps, with its pressure corrected to DFT's, to 45% of their starting temperature, and then to 300 K in a few ps. VASP, in r²SCAN+rVV10 without spin, then relaxed each glass's atoms and volume at 0 K. Springs kept the hot anions from pairing. So fast a quench leaves more disorder than a real glass has, and the composition may really crystallise or unmix.", "cell": "Number 5 of 6. One cell's values scatter about the glass's.", "atoms_in_the_cell": {"Al": 33, "N": 23, "O": 35, "Zr": 10}, "structure": {"method": "A learned potential's quench, last relaxed in r²SCAN+rVV10 by our DFT code.", "cubic_cell_side_angstrom": 10.559, "positions_angstrom": {"Al": [[9.3, 8.41, 0.89], [7.06, 1.71, 6.74], [1.66, 8.21, 1.58], [2.38, 0.1, 0.03], [3.46, 5.87, 0.18], [7.72, 2.63, 0.58], [1.93, 6.09, 5.58], [10.21, 1.78, 7.26], [7.38, 9.05, 5.66], [5.47, 3.9, 5.48], [1.84, 3.29, 5.71], [3.38, 6.66, 2.99], [7.1, 10.06, 0.86], [6.37, 6.91, 4.47], [7.98, 6.37, 9.04], [3.31, 3.86, 3.37], [9.4, 6.01, 4.31], [8.4, 10.17, 8.55], [4.28, 1.43, 5.97], [8.46, 3.9, 7.12], [8.64, 8.77, 3.4], [0.04, 3.41, 9.72], [9.94, 0.65, 10.35], [9.42, 3.02, 4.75], [1.04, 5.04, 1.75], [2.41, 1.67, 8.18], [4.39, 8.55, 10.12], [9.03, 5.19, 1.07], [2.94, 3.03, 0.29], [6.37, 4.33, 2.67], [1.51, 0.44, 5.22], [2.59, 4.6, 8.24], [0.86, 8.43, 4.07]], "N": [[8.78, 2.05, 6.17], [0.07, 4.97, 0.13], [8.29, 7.55, 4.81], [7.39, 4.36, 1.16], [2.29, 6.38, 1.5], [1.39, 1.68, 6.59], [4.22, 1.63, 7.82], [3.71, 2.99, 5.03], [0.74, 9.43, 5.7], [2.04, 3.41, 1.95], [6.54, 3.46, 6.94], [1.89, 3.07, 9.29], [6.25, 6.55, 8.57], [1.66, 4.75, 6.73], [7.48, 8.61, 1.96], [0.35, 6.83, 5.0], [8.65, 9.85, 10.36], [5.72, 8.36, 5.61], [6.99, 1.2, 1.49], [8.5, 6.81, 0.23], [2.53, 8.36, 3.3], [9.58, 2.35, 0.34], [10.28, 8.58, 2.58]], "O": [[6.44, 2.65, 9.81], [1.31, 0.68, 3.53], [4.65, 4.67, 2.54], [3.02, 7.44, 6.15], [3.28, 10.49, 5.59], [7.12, 5.91, 3.16], [9.96, 3.34, 8.06], [0.61, 3.17, 4.37], [2.4, 6.06, 9.3], [2.7, 5.43, 4.09], [5.57, 5.67, 5.43], [9.97, 5.32, 2.66], [8.37, 9.17, 7.12], [7.99, 4.65, 8.72], [4.25, 4.99, 7.68], [7.97, 10.14, 4.35], [6.43, 3.2, 4.01], [7.0, 0.62, 8.17], [0.45, 8.18, 0.17], [5.95, 1.0, 5.58], [5.68, 9.73, 10.33], [5.22, 10.55, 3.23], [0.98, 8.02, 7.96], [4.04, 8.48, 8.4], [2.95, 9.08, 0.5], [9.04, 2.16, 3.27], [8.92, 4.63, 5.4], [0.88, 0.52, 0.78], [3.63, 1.37, 0.19], [4.8, 7.04, 0.36], [5.04, 7.37, 3.19], [2.17, 0.01, 8.83], [9.93, 0.57, 8.52], [9.44, 6.74, 8.12], [4.13, 4.28, 10.35]], "Zr": [[6.92, 1.19, 3.51], [4.32, 9.18, 4.18], [6.64, 6.87, 1.38], [4.94, 6.95, 7.11], [2.41, 9.12, 7.26], [5.89, 4.38, 8.75], [10.03, 7.97, 6.52], [5.34, 1.09, 9.42], [0.39, 1.99, 2.43], [0.43, 6.67, 9.49]]}}, "density": {"method": "The volume that VASP's r²SCAN+rVV10 gave after the learned potential's quench.", "known_error": "It was 4% from the measured density (root mean square) in 45 oxide glasses and dense films.", "g_per_cm3": 3.79}, "thermal_conductivity": {"method": "Calculated by the harmonic theory of Allen and Feldman, in r²SCAN+rVV10 without spin, by our plane-wave PAW DFT code. That relaxed the cell's atoms again at its volume, to 0.003 eV/Å, and found its force constants by perturbation theory, at 500 eV and Γ. They were interpolated to 4×4×4 wavevectors, with the long-ranged forces of the Born charges. A mode's diffusivity sums its couplings to the others by the heat flux, and we gave that sum's delta function a Gaussian's standard deviation of 1.5 meV, which is four spacings of the lower half of the modes. The modes have Bose–Einstein statistics, and the structure is frozen at every temperature. Anharmonicity, the long free paths of sound waves, any electrons' heat and a film's interfaces are left out.", "known_error": "It usually reads low, and it failed its check on films. For about 55 bulk oxide glasses at room temperature, it gave a median 0.8 of the measured value, and 0.65 to 1.1 for eight in ten. About a quarter of those were measured as diffusivities, which we multiplied by our own heat capacities. For 19 oxide and nitride films the median was 0.8 too, but that range was 0.5 to 1.6, and it predicted the changes between one laboratory's films no better than assuming none. In–Zn and In–Ga–Zn oxides read 0.45 to 0.75, and no oxide of Hf or Zr could be checked. Other temperatures are nearly unchecked, and the cold values can be much lower still, as Si₃N₄'s was at 100 K.", "cautions": ["Some of these results are doubtful; see the notes after them."], "at_300_k_w_per_m_k": 1.15, "along_x_y_and_z_at_300_k_w_per_m_k": [1.18, 1.13, 1.14], "by_temperature_w_per_m_k": {"100 K": 0.462, "150 K": 0.715, "200 K": 0.908, "250 K": 1.05, "300 K": 1.15, "400 K": 1.29, "500 K": 1.37, "600 K": 1.41}, "notes_on_the_results": {"cautions": ["In this cell, halving or doubling the Gaussian changes the value at 100 K by 10%."]}}, "dielectric_response": {"method": "Perturbation theory in r²SCAN+rVV10 by our DFT code, on a shifted 2×2×2 mesh, with the ions' part from the harmonic modes at Γ. One soft mode can dominate that part in a cell.", "known_error": "These weren't themselves checked against measurements. In 356 oxide cells both constants were a median 2% above those of a method in VASP, whose static constant erred by about 25% against measured oxides. That one was 1.6 to 1.8 times too high for five of nine films with much La or Zr, and only 0.4 to 0.6 of the four highest measured constants, those of Nb₂O₅, SrTa₂O₆, LaLuO₃ and a bismuth borate.", "electronic_dielectric_constant": 4.03, "static_dielectric_constant": 11.6, "mean_born_charges_e": {"Al": 2.71, "N": -2.54, "O": -2.23, "Zr": 4.71}}, "run_times": ["r²SCAN+rVV10 relaxation, perturbation theory with a field and Allen–Feldman sums in our DFT code (101 atoms): 399 s on 16 vCPUs (AMD EPYC)."]}